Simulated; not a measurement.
{"reaction": "As(SiH3)3 → As(SiH3)2 + SiH3", "what": "Loss of SiH3 from tris(silyl)arsine as a radical, in the gas", "ligands": {"SiH3": "silyl"}, "about": "Each species is calculated as one uncharged molecule in vacuum, in its lowest form found, whatever its form in a real solid, liquid or vapour. Molecules are chosen to fill series, and some have never been made.", "series": ["Loss of SiH3 from M(SiH3)3 as a radical, in the gas", "Loss of X from AsX3 as a radical, in the gas", "Loss of SiH3 from As(SiH3)Z2 as a radical, in the gas"], "method": {"program": "The DFT code, in Gaussian basis sets, with all electrons and scalar relativity (X2C).", "structures": "Shapes, conformers and spins were searched with the learned potential OrbMol-v2. The lowest few of each spin were then relaxed in PBE0-D3(BJ), which also gave the harmonic vibrations. That used x2c-TZVPPall on C and H, and the energies' basis on other atoms.", "energies": "Single points on those structures, each with a search for lower electronic states, in x2c-TZVPPall (quadruple zeta from K on) with added diffuse functions, and with no counterpoise correction. Open shells are unrestricted, and so is a singlet where that lowers it. Each species has the spin that is lowest in ωB97M-V, which is the main method. ωB97M(2) is a double hybrid.", "CCSD(T)": "On restricted Hartree–Fock orbitals, in x2c-TZVPPall, plus MP2's change on going to x2c-QZVPPall with added diffuse functions. Hf to Hg instead have cc-pwCVTZ-PP and cc-pwCVQZ-PP, with core potentials. The valence is correlated, with any shells just under it, and the rest is frozen. It isn't extrapolated to a complete basis.", "thermal_terms": "An ideal gas at 1 bar, of rigid rotors with PBE0-D3(BJ)'s unscaled harmonic vibrations. The entropy of modes under about 100 cm⁻¹ is damped by Grimme's formula. Only one conformer counts, so entropies and free energies of floppy molecules are rough. All the methods share these terms, and the spin–orbit shift.", "charges_and_bond_orders": "Intrinsic charges and spin populations come from the DFT code's own form of intrinsic atomic orbitals, and bond orders are Wiberg–Mayer indices in similar orbitals.", "spin_orbit_coupling": "Only degenerate radicals' first-order lowering is counted, from their PBE0 orbitals, or for a free atom from the DFT code's built-in PBE atom."}, "check_against_measurements": "On 36 measured main-group bond enthalpies (nearly all to H, halogens or alkyls, and none of them to Ga or In), ωB97M-V is off by a mean of 10 kJ/mol (3.1%), and passes the marks that were set beforehand. Its changes between like molecules are 18% off, and 40 of the 40 clear ones have the right sign. The other methods' mean errors are PBE0-D3(BJ) 4.7% on 39, r²SCAN-D4 5.4% on 39, ωB97M(2) 3.3%, CCSD(T) 3.3% on 38. Cases that the two ωB97M functionals were probably fitted to don't count for those.", "check_of_the_search": "Of 139 random reactions that were searched again, with 2.5 times the effort and other random starts, 0 of 263 species and 2 of 32 saddles came out over 4 kJ/mol lower. The largest fall in a barrier was 41 kJ/mol (13%). The reaction enthalpies moved by a mean of 0.1 kJ/mol (0.04%). That leaves out 1 whose repeat hadn't ended.", "products_less_reactants": {"enthalpy_at_298_K_kJ_per_mol": {"ωB97M-V": 283.0, "PBE0-D3(BJ)": 279.0, "r²SCAN-D4": 266.0, "ωB97M(2)": 289.0, "CCSD(T)": 283.0}, "agreement": "The 5 values agree on its sign. They span 23 kJ/mol, or 8% of ωB97M-V's.", "its_parts_kJ_per_mol": {"ωB97M-V electronic energy": 293.1, "spin–orbit shift": 0.0, "PBE0-D3(BJ) zero-point energy": -13.0, "heating to 298 K": 2.8}, "PBE0-D3(BJ)_entropy_at_298_K_J_per_mol_K": 170, "ωB97M-V_Gibbs_energy_at_1_bar_kJ_per_mol": {"298 K": 232, "500 K": 197, "700 K": 163}, "D3(BJ)_dispersion's_part_of_PBE0's_value_kJ_per_mol": 13.2}, "the_broken_bond_in_PBE0-D3(BJ)": {"ligand": "SiH3", "distances_Å": {"As–Si": 2.356}, "bond_order": 0.99, "relaxed_force_constant_N_per_m": 164, "ligand's_intrinsic_charge_e": 0.09, "ligand's_Bader_charge_e": 0.43, "electronic_energy_to_part_the_unrelaxed_fragments_kJ_per_mol": 290, "their_relaxation_afterwards_kJ_per_mol": {"the rest": -1, "the ligand": -1}}, "ceilings_on_the_rate": {"method": "A rough ceiling, as no path was searched: the equilibrium constant, times the rate at which the two products would rejoin if every collision of hard spheres 5 Å across did so, and at most kT/h. A barrier to rejoining, a change of spin or the need to line up makes the real rate lower, perhaps by powers of ten. It's the forward rate alone, in the high-pressure limit, so a small molecule at a reactor's pressure can be far slower, and a surface far faster. The rates aren't checked against measurements, and an error of 10 kJ/mol changes one 8-fold at 300 °C. The methods share their entropies, whose error can be tenfold too, and isn't in the spread.", "200 °C": {"log10_of_the_rate_per_s": {"ωB97M-V": -12.4, "PBE0-D3(BJ)": -12.0, "r²SCAN-D4": -10.5, "ωB97M(2)": -13.1, "CCSD(T)": -12.4}, "spread_across_methods_in_powers_of_ten": 2.5, "in_ωB97M-V": {"set_by": "the products' parting", "ΔH_kJ_per_mol": 282, "log10_of_the_prefactor_of_exp(−ΔH/RT)_per_s": 18.7}}, "300 °C": {"log10_of_the_rate_per_s": {"ωB97M-V": -7.0, "PBE0-D3(BJ)": -6.6, "r²SCAN-D4": -5.4, "ωB97M(2)": -7.5, "CCSD(T)": -7.0}, "spread_across_methods_in_powers_of_ten": 2.1, "in_ωB97M-V": {"set_by": "the products' parting", "ΔH_kJ_per_mol": 281, "log10_of_the_prefactor_of_exp(−ΔH/RT)_per_s": 18.6}}, "400 °C": {"log10_of_the_rate_per_s": {"ωB97M-V": -3.2, "PBE0-D3(BJ)": -2.9, "r²SCAN-D4": -1.9, "ωB97M(2)": -3.6, "CCSD(T)": -3.2}, "spread_across_methods_in_powers_of_ten": 1.8, "in_ωB97M-V": {"set_by": "the products' parting", "ΔH_kJ_per_mol": 279, "log10_of_the_prefactor_of_exp(−ΔH/RT)_per_s": 18.5}}}, "species": [{"species": "As(SiH3)3", "name": "tris(silyl)arsine", "formula": "H9AsSi3", "spin": "singlet", "starts_relaxed": {"by the learned potential": 16, "by DFT, until clearly higher": 1}, "in_PBE0-D3(BJ)": {"bonds_to_the_centre": [{"ligand": "SiH3", "count": 3, "distances_Å": {"As–Si": 2.355}, "bond_order": 0.99, "relaxed_force_constant_N_per_m": 164, "ligand's_intrinsic_charge_e": 0.09}], "angles_degrees": {"Si–As–Si": [92]}, "centre's_charge_e": {"intrinsic": -0.26, "Bader": -1.3}, "dipole_moment_D": 0.21, "highest_filled_level_eV": -7.46, "orbital_gap_eV": 6.9, "zero_point_energy_kJ_per_mol": 198.8, "entropy_at_298_K_J_per_mol_K": 400, "strongest_harmonic_infrared_bands_[cm⁻¹,km/mol]": [[866, 826], [942, 194], [2203, 136], [2216, 204], [2224, 329]], "atoms_Å": "As 0.000 0.000 0.000; Si 1.663 1.322 -1.017; H 2.110 0.657 -2.268; H 2.815 1.440 -0.088; H 1.166 2.685 -1.346; Si -1.008 1.888 0.983; H -2.163 1.445 1.805; H -0.016 2.562 1.861; H -1.485 2.858 -0.038; Si -1.389 0.153 -1.897; H -2.807 0.047 -1.468; H -1.199 1.438 -2.620; H -1.073 -0.970 -2.817"}}, {"species": "As(SiH3)2", "name": "bis(silyl)arsenic", "formula": "H6AsSi2", "spin": "doublet", "⟨S²⟩_in_ωB97M-V": 0.753, "starts_relaxed": {"by the learned potential": 16, "by DFT, until clearly higher": 2}, "in_PBE0-D3(BJ)": {"bonds_to_the_centre": [{"ligand": "SiH3", "count": 2, "distances_Å": {"As–Si": 2.355}, "bond_order": 1.02, "relaxed_force_constant_N_per_m": 163, "ligand's_intrinsic_charge_e": 0.08}], "angles_degrees": {"Si–As–Si": [90]}, "centre's_charge_e": {"intrinsic": -0.16, "Bader": -0.86}, "centre's_intrinsic_spin_population": 0.97, "dipole_moment_D": 0.21, "highest_filled_level_eV": -6.88, "orbital_gap_eV": 3.35, "zero_point_energy_kJ_per_mol": 130.4, "entropy_at_298_K_J_per_mol_K": 353, "strongest_harmonic_infrared_bands_[cm⁻¹,km/mol]": [[856, 396], [897, 180], [2200, 101], [2210, 145], [2221, 206]], "atoms_Å": "As 0.000 0.000 0.000; Si 1.800 0.319 -1.486; H 1.287 0.636 -2.843; H 2.656 -0.895 -1.564; H 2.632 1.454 -1.006; Si 1.451 -1.053 1.528; H 0.823 -1.098 2.873; H 1.707 -2.444 1.067; H 2.752 -0.339 1.624"}}, {"species": "SiH3", "name": "silyl radical", "formula": "H3Si", "smiles": "[SiH3]", "spin": "doublet", "⟨S²⟩_in_ωB97M-V": 0.751}], "run_times": ["search over shapes, conformers and spins, with the learned potential OrbMol-v2, 3 runs (4 to 13 atoms): 11 to 44 s each on 4 vCPUs (AMD EPYC).", "PBE0-D3(BJ) relaxations and vibrations, in the DFT code, 3 runs (4 to 13 atoms): 9 to 209 s each on 4 vCPUs (AMD EPYC).", "single points in four functionals, with PBE0's charges and bond orders, in the DFT code, 3 runs (4 to 13 atoms): 11 to 103 s each on 4 vCPUs (AMD EPYC).", "CCSD(T) in a triple-zeta basis, and MP2 in a quadruple-zeta one, in the DFT code (13 atoms): 52 s on 16 vCPUs (AMD EPYC).", "CCSD(T) in a triple-zeta basis, and MP2 in a quadruple-zeta one, in the DFT code (9 atoms): 79 s on 8 vCPUs (AMD EPYC).", "CCSD(T) in a triple-zeta basis, and MP2 in a quadruple-zeta one, in the DFT code (4 atoms): 4 s on 4 vCPUs (AMD EPYC).", "PBE0-D3(BJ) single points of the two unrelaxed fragments, in the DFT code (9 atoms): 13 s on 4 vCPUs (AMD EPYC)."]}